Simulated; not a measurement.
{"formula": "Cu2BeGeS4", "space_group": "I-42m", "property": "relaxed structure and formation energy", "method": {"name": "r²SCAN", "program": "dft", "known_error": "On compounds other than oxides and halides in our tests, it missed measured formation enthalpies by 0.06 eV per atom and volumes by 1.6% on average. Its competing phases and elements may have used any of our builds. Put on one zero, their energies agreed within 0.13 meV per atom in nine of ten, but about one magnetic run in fifty ended in another state."}, "notes": ["A learned potential took the relaxation's first steps, and DFT finished it. No distortion of lower symmetry was looked for, except any that an order of spins or orbitals brings, so the crystal may be unstable against one.", "The hull is built from a list of measured and predicted phases of these elements, in the same method. Most of those were relaxed by a learned potential and then loosely by DFT, which in a few left the potential's cell as it was.", "In our tests the cohesive energies of 22 transition metals missed by 0.4 eV per atom on average, and a compound carries its elements' errors in proportion.", "The formation energy is relative to fcc Cu, hcp Be, diamond Ge and orthorhombic S₈.", "Our list of phases has no other structure of this formula, so none was compared.", "r²SCAN puts Cu's and Ag's filled d levels too high, so such a compound's gap is typically 0.6 to 1.1 eV too narrow, and can close."], "caution": "Some of these results are doubtful; see the notes after them.", "structure": {"cell": {"a": 5.072, "c": 10.663}, "sites": [["Cu", "4d", 0, 0.5, 0.25], ["Be", "2a", 0, 0, 0], ["Ge", "2b", 0, 0, 0.5], ["S", "8i", 0.2398, 0.2398, 0.1198]], "relaxed_in": "r²SCAN", "before_relaxation": {"source": "a calculated one, made by putting other elements into a structure from the Materials Project or the Crystallography Open Database and relaxing it with the learned potential PET-OMat", "space_group": "I-42m", "cell": {"a": 5.113, "c": 10.721}, "sites": [["Cu", "4d", 0, 0.5, 0.25], ["Be", "2a", 0, 0, 0], ["Ge", "2b", 0, 0, 0.5], ["S", "8i", 0.2376, 0.2376, 0.1202]]}}, "values": {"formation_energy_eV_per_atom": -0.593, "energy_above_hull_meV_per_atom": 26, "cohesive_energy_eV_per_atom": 4.0, "band_gap_eV": 0.69, "gap_is_direct": false, "least_direct_gap_eV": 0.77, "density_g_per_cm3": 4.08, "volume_Å3_per_atom": 17.14, "magnetic_order": "none", "dimensions_of_bonding": 3, "is_polar": false, "nearest_neighbours_Å": {"Be–S": 2.14, "Ge–S": 2.26, "Cu–S": 2.27}, "neighbours": {"Cu": "4 S at 2.27 Å [CuS₄ tetrahedron, angles 105 to 112°]", "Be": "4 S at 2.14 Å [BeS₄ tetrahedron]", "Ge": "4 S at 2.26 Å [GeS₄ tetrahedron]", "S": "1 Be at 2.14 Å, 1 Ge at 2.26 Å and 2 Cu at 2.27 Å"}, "shortest_distances_of_other_pairs_Å": {"Cu–Cu": 3.59, "Be–Ge": 3.59, "Cu–Be": 3.68, "Cu–Ge": 3.68}, "lowest_mixture_of_other_formulas": [{"formula": "Cu5Ge2S7", "space_group": "C2", "share_of_atoms": 0.7, "formation_energy_eV_per_atom": -0.427, "structure_is_by_analogy": true}, {"formula": "BeS", "space_group": "F-43m", "share_of_atoms": 0.25, "formation_energy_eV_per_atom": -1.222, "structure_is_from": "the Materials Project"}, {"formula": "GeS2", "space_group": "P2_1/c", "share_of_atoms": 0.037, "formation_energy_eV_per_atom": -0.402, "structure_is_from": "the Materials Project"}, {"formula": "Ge", "share_of_atoms": 0.013}], "energy_above_that_mixture_meV_per_atom": 26}, "notes_on_the_results": {"notes": ["With a gap as narrow as this crystal's, r²SCAN can put the wrong valley lowest, as it does in Ge.", "Through its 4 S, Cu shares corners with 4 Cu (Cu–S–Cu 104°), 4 Be and 4 Ge. Through its 4 S, Be shares corners with 8 Cu and 4 Ge. Through its 4 S, Ge shares corners with 8 Cu and 4 Be.", "No moments survive from a start with parallel spins.", "The band gap is indirect, from Γ to the zone-boundary point k = (0.5, 0.5, 0). The least direct gap lies at Γ. Here k is in the reciprocal axes of the conventional cell."]}, "run_times": {"relaxation_and_ground_state": ["The learned potential PET-MAD, first guess at the structure, which DFT may not use (8 atoms): 11 s on 4 vCPUs (AMD EPYC).", "r²SCAN single point, 2 runs (8 atoms): 8 s (288 k-points) and 14 s (75 k-points, spin-polarised) on 4 vCPUs (Intel Xeon).", "r²SCAN relaxation (8 atoms, 128 k-points, 5 steps): 9 s on 4 vCPUs (AMD EPYC 9R45).", "r²SCAN single point with band energies, 2 runs (8 atoms, 144 k-points): 9 s (bands at 7 k-points) and 17 s (bands at 99 k-points) on 4 vCPUs (AMD EPYC).", "Together these used 4.5 vCPU-minutes."]}}